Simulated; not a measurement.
{"formula": "Au3InGe", "space_group": "P2_1/m", "property": "relaxed structure and formation energy", "method": {"name": "r²SCAN", "program": "dft", "known_error": "On alloys and other crystals with few anions or none in our tests, it missed measured formation enthalpies by 0.05 eV per atom and volumes by 1.5% on average. Its competing phases and elements may have used any of our builds. Put on one zero, their energies agreed within 0.13 meV per atom in nine of ten, but about one magnetic run in fifty ended in another state."}, "notes": ["The values with spin–orbit coupling rest on a further run, with no atom moved. All the others leave it out.", "The hull is built from a list of measured and predicted phases of these elements, in the same method. Most of those were relaxed by a learned potential and then loosely by DFT, which in a few left the potential's cell as it was.", "In our tests the cohesive energies of 22 transition metals missed by 0.4 eV per atom on average, and a compound carries its elements' errors in proportion.", "The states at the Fermi level are averaged over about 0.1 eV.", "A label such as Au1 counts that element's sites, in the structure's order.", "The formation energy is relative to fcc Au, tetragonal In and diamond Ge.", "Our list of phases has no other structure of this formula, so none was compared."], "structure": {"cell": {"a": 5.047, "b": 7.094, "c": 5.742, "beta": 98.36}, "sites": [["Au", "2e", 0.0275, 0.25, 0.0488], ["Au", "4f", 0.3403, 0.551, 0.2906], ["In", "2e", 0.1365, 0.25, 0.5701], ["Ge", "2e", 0.5464, 0.25, 0.1324]], "relaxed_in": "r²SCAN", "before_relaxation": {"source": "a calculated one from the Alexandria database", "space_group": "P2_1/m", "cell": {"a": 5.093, "b": 7.272, "c": 5.764, "beta": 99.07}, "sites": [["Au", "2e", 0.0334, 0.25, 0.0521], ["Au", "4f", 0.3377, 0.5539, 0.2868], ["In", "2e", 0.1444, 0.25, 0.5762], ["Ge", "2e", 0.5609, 0.25, 0.1656]]}}, "values": {"formation_energy_eV_per_atom": -0.016, "energy_above_hull_meV_per_atom": 97, "cohesive_energy_eV_per_atom": 3.33, "band_gap_eV": 0.0, "states_at_fermi_level_per_eV_per_atom": 0.35, "unenhanced_sommerfeld_coefficient_mJ_per_K2_per_mol_of_atoms": 0.83, "density_g_per_cm3": 12.71, "volume_Å3_per_atom": 20.34, "magnetic_order": "none", "formation_energy_with_spin_orbit_eV_per_atom": -0.023, "band_gap_with_spin_orbit_eV": 0.0, "states_at_fermi_level_with_spin_orbit_per_eV_per_atom": 0.36, "dimensions_of_bonding": 3, "is_polar": false, "nearest_neighbours_Å": {"Au–Ge": 2.54, "Au–In": 2.88}, "neighbours": {"Au1": "2 Ge at 2.54 and 2.59 Å (159° apart), 4 Au (2 at 2.86 and 2 at 2.89 Å) and 2 In at 2.88 and 2.96 Å", "Au2": "2 Ge at 2.60 and 2.94 Å, 4 Au at 2.79 to 2.89 Å and 3 In (1 at 2.94 and 2 at 3.00 Å)", "In": "8 Au at 2.88 to 3.00 Å", "Ge": "6 Au (4 at 2.54 to 2.60 and 2 at 2.94 Å)"}, "shortest_distances_of_other_pairs_Å": {"In–Ge": 3.48, "In–In": 3.85, "Ge–Ge": 3.86}, "lowest_mixture_of_other_formulas": [{"formula": "Au10In3", "space_group": "P6_3/m", "share_of_atoms": 0.743, "formation_energy_eV_per_atom": -0.131, "structure_is_from": "the Materials Project"}, {"formula": "Ge", "share_of_atoms": 0.2}, {"formula": "AuIn", "space_group": "Cmcm", "share_of_atoms": 0.057, "formation_energy_eV_per_atom": -0.28, "structure_is_from": "our own calculations"}], "energy_above_that_mixture_meV_per_atom": 97}, "notes_on_the_results": {"notes": ["DFT reaches this structure both by itself and after a learned potential has taken the relaxation's first steps. No distortion of lower symmetry was looked for, except any that an order of spins or orbitals brings, so the crystal may be unstable against one.", "No lower state came from starting with parallel spins."]}, "run_times": {"relaxation_and_ground_state": ["The learned potential PET-MAD, first guess at the structure, which DFT may not use (10 atoms): 14 s on 4 vCPUs (AMD EPYC).", "r²SCAN single point, 3 runs (10 atoms): from 9 s (48 k-points, spin-polarised) to 17 s (40 k-points, spin-polarised) on 4 vCPUs (AMD EPYC), summing to 41 s.", "r²SCAN single point, 3 runs (10 atoms): from 8 s (160 k-points, spin-polarised, light settings) to 13 s (420 k-points) on 16 vCPUs (AMD EPYC), summing to 31 s.", "r²SCAN relaxation, 3 runs (10 atoms): from 7 s (72 k-points, 4 steps) to 24 s (224 k-points, 9 steps) on 16 vCPUs (AMD EPYC), summing to 54 s.", "r²SCAN single point with band energies (10 atoms, 224 k-points, bands at 302 k-points): 22 s on 16 vCPUs (AMD EPYC).", "r²SCAN single point with density of states (10 atoms, 90 k-points, 720-point k-mesh for the density of states): 11 s on 16 vCPUs (AMD EPYC).", "r²SCAN+SOC single point with density of states (10 atoms, 90 k-points, 720-point k-mesh for the density of states): 32 s on 16 vCPUs (AMD EPYC).", "Together these used 44 vCPU-minutes."]}}